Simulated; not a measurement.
{"formula": "NiP2O7", "space_group": "R-3", "property": "band gap under pressure", "method": {"name": "r²SCAN+U (U = 2.4 eV on Ni), from cells of slightly less and more volume with the shape and atoms relaxed, at 0 K", "program": "dft", "known_error": "In our tests of r²SCAN on nine mostly stiff crystals without moments, the gap's dE/d ln V was on average 1.0 eV from the measured one and its dE/dP 7 meV per GPa, though a soft crystal's error per GPa can be many times that."}, "notes": ["The remaining notes are on the crystal's structure and ground state.", "In a compound of low-spin Fe, Co or Ni without moments, the gap in r²SCAN+U can be too wide as well as too narrow."], "caution": "The crystal's structure or ground state is in some doubt; see the notes after the results.", "structure": {"cell": {"a": 4.679, "c": 18.351}, "sites": [["Ni", "3a", 0, 0, 0], ["P", "6c", 0, 0, 0.4143], ["O", "3b", 0, 0, 0.5], ["O", "18f", 0.0024, 0.3693, 0.2733]], "relaxed_in": "r²SCAN+U (U = 2.4 eV on Ni)", "starting_structure": "a calculated one from the Alexandria database"}, "values": {"gap_slope_with_pressure_meV_per_GPa": 24.8, "gap_slope_with_log_volume_eV": -2.08, "least_direct_gap_slope_with_log_volume_eV": -2.54, "hydrostatic_bulk_modulus_GPa": 84.0}, "ground_state": {"method": "r²SCAN+U", "program": "dft", "energy_above_hull_meV_per_atom": 189, "band_gap_eV": 1.43, "magnetic_order": "none", "kind_of_order_is_decided_in_this_method": false}, "notes_on_the_results": {"notes": ["With 2% less and more volume (steps of 0.02 in ln V), and the shape and atoms relaxed, the pressure changes by +1.77 and −1.59 GPa, which is a bulk modulus of 84.0 GPa. Each 1% of volume changes a by 0.45% and c by 0.10%.", "The r²SCAN+U gap changes by +41 meV when squeezed and by −42 meV when stretched, so dE/d ln V is −2.08 eV and dE/dP is 24.8 meV per GPa.", "The least direct gap changes by +50 meV when squeezed and by −52 meV when stretched, so its dE/d ln V is −2.54 eV and its dE/dP is 30.2 meV per GPa.", "The remaining notes are on the crystal's structure and ground state.", "The crystal's relaxation began in space group P-1 with 20 atoms in the primitive cell, and ended within 0.03 Å of the higher symmetry of space group R-3.", "A rougher run with a net moment of 2 μB held in the primitive cell lay 143 meV per atom lower, so a state with moments probably lies lower."]}, "run_times": {"this_property": ["r²SCAN+U relaxation in a fixed cell, 9 runs (20 atoms, 160 k-points): from 15 s (1 step) to 63 s (4 steps) on 16 vCPUs (Intel Xeon), summing to 5.5 min.", "r²SCAN+U single point, 2 runs (10 atoms): 9 s (360 k-points) and 10 s (320 k-points) on 16 vCPUs (Intel Xeon).", "r²SCAN+U single point with band energies, 2 runs (10 atoms): 11 s (360 k-points, bands at 158 k-points) and 23 s (320 k-points, bands at 107 k-points) on 16 vCPUs (Intel Xeon).", "r²SCAN+U single point with band energies (10 atoms, 320 k-points, bands at 53 k-points): 7 s on 4 vCPUs (AMD EPYC).", "Together these used 1.7 vCPU-hours."]}}